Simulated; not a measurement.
{"formula": "Ba2NiTeO6", "space_group": "R-3m", "property": "band gap and magnetic moments under pressure", "method": {"name": "r²SCAN+U (U = 2.4 eV on Ni), from cells of slightly less and more volume with the shape and atoms relaxed, at 0 K", "program": "dft", "known_error": "In our tests of r²SCAN on nine mostly stiff crystals without moments, the gap's dE/d ln V was on average 1.0 eV from the measured one and its dE/dP 7 meV per GPa, though a soft crystal's error per GPa can be many times that, and those tests say nothing of a magnet's slopes."}, "notes": ["The slopes leave out spin–orbit coupling, which can change them.", "The remaining notes are on the crystal's structure and ground state.", "In our tests on oxides of divalent Mn or Ni, the gap in r²SCAN with a U was mostly too narrow, by up to 1.8 eV.", "r²SCAN+U can choose the wrong magnetic order, or give one to a crystal that really has none."], "caution": "Some of these results are doubtful; see the notes after them.", "values": {"gap_slope_with_pressure_meV_per_GPa": null, "gap_slope_with_log_volume_eV": null, "least_direct_gap_slope_with_log_volume_eV": null, "log_moment_slope_with_log_volume": null, "hydrostatic_bulk_modulus_GPa": null}, "structure": {"cell": {"a": 5.815, "c": 28.67}, "sites": [["Ba", "6c", 0, 0, 0.126], ["Ba", "6c", 0, 0, 0.2841], ["Ni", "6c", 0, 0, 0.4062], ["Te", "3a", 0, 0, 0], ["Te", "3b", 0, 0, 0.5], ["O", "18h", 0.1524, 0.8476, 0.4591], ["O", "18h", 0.1557, 0.8443, 0.0391]], "relaxed_in": "r²SCAN+U (U = 2.4 eV on Ni)", "starting_structure": "a measured one from the Crystallography Open Database"}, "ground_state": {"method": "r²SCAN+U", "program": "dft", "energy_above_hull_meV_per_atom": 0, "band_gap_eV": 3.32, "band_gap_with_spin_orbit_eV": 3.31, "magnetic_order": "antiferromagnetic"}, "notes_on_the_results": {"notes": ["The atoms move on by up to 0.09 Å once they are relaxed more tightly, even with no strain, so the numbers that follow may be far off, and don't count as results. With 2% less and more volume (steps of 0.02 in ln V), and the shape and atoms relaxed, in the same magnetic order, the pressure changes by +2.39 and −2.15 GPa, which is a bulk modulus of 114 GPa. Each 1% of volume changes a by 0.35% and c by 0.30%. The r²SCAN+U gap changes by +50 meV when squeezed and by −117 meV when stretched. Those make no single slope, as the bottom of the conduction bands moves to another k-point when squeezed. The squeezed side alone gives a dE/d ln V of −2.52 eV and the stretched side −5.85, and neither counts as a result. The least direct gap changes by +119 meV when squeezed and by −119 meV when stretched, so its dE/d ln V is −5.95 eV and its dE/dP is 52.4 meV per GPa. The integral of the spin density's size, which is 0.20 μB per atom, changes by −0.05% when squeezed and by +0.05% when stretched, so d ln m/d ln V is 0.03.", "Its elastic constants didn't settle whether the structure is mechanically stable, and these results are for it with its symmetry kept."]}, "run_times": {"this_property": ["r²SCAN+U relaxation in a fixed cell, 9 runs (40 atoms, 80 k-points, spin-polarised): from 65 s (4 steps) to 2.3 min (8 steps) on 16 vCPUs (AMD EPYC), summing to 16 min.", "r²SCAN+U single point with band energies, 3 runs (40 atoms, 80 k-points, bands at 26 k-points, spin-polarised): 40 to 53 s each on 16 vCPUs (AMD EPYC), summing to 2.4 min.", "Together these used 4.8 vCPU-hours."]}}